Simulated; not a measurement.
{"step": "H2* → 2 H*", "covered_by": "Cl*, 9 in the cell, or 8.8 a nm²", "face": "IrAl(110)", "about": "Part of a network of reactions for the thermal atomic layer deposition of IrAl on itself. The slab was cut from the crystal at rev-vdW-DF2's lattice (a = 3.006 Å), and is 6.5 Å thick, with its lowest 50% of atoms held and Al and Ir outermost. In rev-vdW-DF2 it had the lowest surface energy, by only 1 to 3%, of 8 endings of 5 low-index faces that aren't polar, each in its smallest cell, at chemical potentials midway between those of the film's equilibria with its two neighbouring solids. In rev-vdW-DF2's tests of this slab with Cl, CO and an adatom, a finer k-mesh than the energies' moved an energy of adsorption by up to 0.04 eV (2.2%), a wider cell (where the site was the same) by 0.02 eV (1.0%), and more held layers by 0.08 eV (4.1%), where the percentages are of those energies' mean size.", "method": "Plane-wave PAW DFT in our DFT code. rev-vdW-DF2 made the structures and vibrations, from starts that learned potentials proposed, and r²SCAN+rVV10, optB88-vdW and RPBE are single points on those structures. optB88-vdW is close kin to rev-vdW-DF2, so their agreement shows little. RPBE has no dispersion, so it binds large fragments too weakly, to the slab and to each other. A star marks what is adsorbed. Energies are electronic, with no zero-point energy unless they say so. PET-MAD ran with D3 dispersion. The slab is Al32Ir32, with its lowest 32 atoms held, in a cell of 1.02 nm² by 25 Å, with a dipole correction. Its k-mesh is 2×2 shifted for structures and 3×3 for energies, which are extrapolated from a Gaussian smearing of 0.2 eV. Each energy had a search for lower electronic states. rev-vdW-DF2's also tested for a magnet, and the other methods have spin only where it found one. In a bond or a structure the slab's atoms are marked (s) and the layer's (l), and z is from the slab's highest atom under the layer alone. Atoms count as bonded within 1.22 times the sum of their covalent radii plus 0.1 Å, and hollows of different stacking aren't told apart. Wavenumbers are with the slab held still, so by the reduced mass the stretch of a bond to one of its atoms is too low, by up to about half where that atom is much the lighter. The layer is held still too, so the stretch of a heavy atom's bond to one of its light atoms can be several times too low. The layer's copies are spectators, and whatever the equation names is added to them. Every structure has that same count, which stay whole on the slab but are arranged anew, and its energy is taken against the layer alone, as its own search arranged it, which needn't be the lowest way. What is added can squeeze the spectators into the rest of a small cell, which can cost more than on a wide face at this coverage. Only a metal atom that is added, bare or in a complex, may bond to spectators, and not if one of its ligands is their like. Any other bond to one counts as another species, and so as another step. Whether such a layer would form, or last at a process's temperature, isn't tested here. Each reactant and product is at its lowest found, in a cell of its own with the whole layer. But H2* was sought by landing the free molecule, so a lower form may lie behind a barrier. A path may pass through such a form, and the values still count from the given one.", "the_layer_alone_in_rev-vdW-DF2": {"copies_by_their_bonds": {"Cl to 2 Al and 1 Ir": 4, "Cl to 1 Ir": 2, "Cl to 1 Al and 1 Ir": 2, "Cl to 1 Al": 1}}, "search": "The learned potential PET-MAD began 18 scans and 40 guesses with the bonds half made, tried tops in 48 further arrangements of the spectators, and refined the lowest. DFT tried 2 of its lowest paths, and a lower one may exist. Moves between sites, of the spectators too, are taken to be faster than the step.", "known_errors": ["Against 15 barriers of small molecules on Ru, Rh, Ir and NiAl, derived from measurements (three are those of functionals that match molecular beams, one of them RPBE), the mean absolute error was 0.41 eV (46% of the mean size) in rev-vdW-DF2, 0.50 (55%) in r²SCAN+rVV10, 0.35 (39%) in optB88-vdW and 0.16 (18%) in RPBE. On average rev-vdW-DF2 put the 7 from the gas 0.56 eV (77%) too low, the 5 splittings on the surface 0.29 eV (31%) too low and the 3 recombinations 0.28 eV (22%) too high. In rev-vdW-DF2, 29 differences between them of over 0.2 eV (0.87 on average) were 58% off, and 86% had the right sign. So rev-vdW-DF2 missed our pass mark (0.2 eV and 25%, with differences under 50% off and 85% right in sign). RPBE met it. Trends between faces are barely tested. No measured case had a halogen, a precursor or a large ligand, or was on Mo or a silicide.", "That check is of clean faces. Among spectators only two values were checked, water's binding among O on Ru and CO's barrier to burning among O on Rh (with 0.44 of a layer, against the measured 0.5), and the mean absolute error was 0.18 eV (20% of the mean size) in rev-vdW-DF2, 0.33 (37%) in r²SCAN+rVV10, 0.18 (21%) in optB88-vdW and 0.27 (30%) in RPBE. These are too few for a pass.", "A lower arrangement may exist. A fragment that is no step's reactant has seldom had such a start.", "Of 161 random states and tops on covered faces, a search twice as long from another seed found one lower by over 0.1 eV for 29 (18%), by 1.12 eV at most, and only a higher one for 25. It found one for 1 of the 2 that had none.", "In 14 random cases with no spin in the narrower cells, VASP's r²SCAN+rVV10 gave the saddles' heights over their two ends within 0.008 eV of this program's on average (1.0% of their mean size), and 0.04 eV at worst."], "outcome": "The top is a saddle that was converged on DFT's forces, with a negative curvature along its mode. DFT relaxations from its two sides gave the structures before and after it. Those could stop at 0.05 eV/Å, so either may be a shelf and no true minimum.", "top_above_the_reactants_eV": {"covered": {"rev-vdW-DF2": 1.59, "r²SCAN+rVV10": 1.44, "optB88-vdW": 1.78, "RPBE": 2.02, "range": "0.58 eV, 34% of their mean size (0.34 eV without RPBE)"}, "clean": {"rev-vdW-DF2": 0.11, "r²SCAN+rVV10": 0.03, "optB88-vdW": 0.13, "RPBE": 0.21}}, "top_above_the_free_molecule_eV": {"covered": {"rev-vdW-DF2": 1.53, "r²SCAN+rVV10": 1.39, "optB88-vdW": 1.71, "RPBE": 2.02, "range": "0.63 eV, 38% of their mean size (0.32 eV without RPBE)", "signs": "agree"}, "clean": {"rev-vdW-DF2": 0.06, "r²SCAN+rVV10": -0.01, "optB88-vdW": 0.08, "RPBE": 0.22}}, "top_above_the_products_eV": {"covered": {"rev-vdW-DF2": 1.82, "r²SCAN+rVV10": 1.95, "optB88-vdW": 1.92, "RPBE": 2.13, "range": "0.31 eV, 16% of their mean size (0.13 eV without RPBE)"}, "clean": {"rev-vdW-DF2": 1.3, "r²SCAN+rVV10": 1.46, "optB88-vdW": 1.23, "RPBE": 1.25}}, "reaction_energy_eV": {"covered": {"rev-vdW-DF2": -0.24, "r²SCAN+rVV10": -0.52, "optB88-vdW": -0.15, "RPBE": -0.11, "range": "0.41 eV, 161% of their mean size (0.37 eV without RPBE)", "signs": "agree"}, "clean": {"rev-vdW-DF2": -1.2, "r²SCAN+rVV10": -1.43, "optB88-vdW": -1.09, "RPBE": -1.04}}, "rise_of_the_top_from_the_clean_face_eV": {"rev-vdW-DF2": 1.47, "r²SCAN+rVV10": 1.4, "optB88-vdW": 1.63, "RPBE": 1.81, "range": "0.41 eV, 26% of their mean size (0.23 eV without RPBE)", "signs": "agree"}, "rates": {"about": "By transition-state theory, at kT/h over the highest in free energy of the top and the two sides, with no tunnelling, diffusion or count of equivalent paths. Where two fragments meet, a constant is per site, and is to be multiplied by both coverages. The adsorbate's atoms vibrate harmonically on a rigid slab, with imaginary modes and those under 50 cm⁻¹ raised to that, which understates the entropy of what is loosely bound. They leave out the layer's own vibrations and the entropy of its arrangements.", "°C": [200, 300, 400], "forward": {"rev-vdW-DF2_zero_point_change_to_the_top_eV": 0.03, "rev-vdW-DF2_prefactor_over_the_top_at_300_°C_per_s": "1.1e+10", "log10_rate_constant_per_s": {"rev-vdW-DF2": [-7.0, -4.2, -2.2], "r²SCAN+rVV10": [-5.4, -2.8, -1.1], "optB88-vdW": [-9.0, -5.8, -3.6], "RPBE": [-11.6, -8.0, -5.4], "range": [6.2, 5.2, 4.3], "range_without_RPBE": [3.6, 3.0, 2.5]}}, "backward": {"rev-vdW-DF2_zero_point_change_to_the_top_eV": -0.1, "rev-vdW-DF2_prefactor_over_the_top_at_300_°C_per_s": "9.5e+12", "log10_rate_constant_per_s": {"rev-vdW-DF2": [-5.5, -2.2, 0.1], "r²SCAN+rVV10": [-6.9, -3.4, -0.9], "optB88-vdW": [-6.5, -3.1, -0.7], "RPBE": [-8.8, -4.9, -2.2], "range": [3.3, 2.7, 2.3], "range_without_RPBE": [1.4, 1.2, 1.0]}}, "from_the_gas": {"about": "Of an ideal gas that is trapped at every collision, and then either leaves or takes this step, on 15 sites a nm². It assumes a free way to where the path begins, which may be a ready hole in the layer, so the real chance may be orders of magnitude lower.", "collisions_per_site_and_s_at_10_Pa": [57000.0, 52000.0, 48000.0], "log10_chance_per_collision_if_the_way_in_is_free": {"rev-vdW-DF2": [-18.6, -15.7, -13.7], "r²SCAN+rVV10": [-17.1, -14.5, -12.6], "optB88-vdW": [-20.4, -17.2, -15.0], "RPBE": [-23.8, -20.0, -17.3], "range": [6.7, 5.5, 4.7], "range_without_RPBE": [3.3, 2.7, 2.4]}}}, "in_rev-vdW-DF2": {"apart": {"H2*": "it lies clear of the slab", "H*": "H to 1 Ir"}, "along_the_path": {"before": {"eV_against_the_top_on_the_structures_mesh": -1.56, "parting_H1–H2_Å": 0.75, "bonded": "it lies clear of the slab"}, "top": {"eV_against_the_top_on_the_structures_mesh": 0.0, "parting_H1–H2_Å": 1.48, "bonded": "H to 1 Al; H to 1 Al and 1 Ir"}, "after": {"eV_against_the_top_on_the_structures_mesh": -0.04, "parting_H1–H2_Å": 2.05, "bonded": "H to 1 Al; H to 2 Al and 1 Ir"}}, "at_the_top": {"bonds_to_the_slab_Å": {"H1–Al(s)": [1.66], "H2–Ir(s)": [1.7], "H2–Al(s)": [1.88]}, "bader_charge_e": -0.61, "bader_charges_e": {"H1": -0.47, "H2": -0.14}, "work_function_eV": {"the_layer_alone": 6.16, "with_it": 5.78}, "wavenumbers_cm-1": "467i 585 714 1053 1377 1571", "to_the_nearest_spectators_Å": ["H1–Cl(l) 2.47", "H2–Cl(l) 2.65", "H1–Cl(l) 2.65"], "structure_Å": "H1 0.00 0.00 1.24; H2 1.22 0.34 0.48; Al(s) -0.36 -0.22 -0.37; Ir(s) 2.22 -0.14 -0.80; Cl(l) -0.97 2.25 1.52; Cl(l) 3.39 -0.99 1.25; Cl(l) -0.32 -2.62 1.51"}}, "notes": ["On the clean face, the saddle's mode hardly changes the reacting H–H distance, so it's mainly another motion, such as a turn, a slide or an approach to the slab.", "The two faces' tops are bound in unlike ways, so their difference includes a change of path."], "doubts": ["Some of these results are doubtful; see the notes after them."], "notes_on_the_results": {"doubts": ["On PET-MAD 17 of 40 starts of H2* on the clean face broke up, so it may split as it lands. Its state is only the lowest that stayed whole.", "H*, with the layer, moves an atom of the slab by about 0.93 Å, so it doesn't simply lie on the face as that was cut.", "In rev-vdW-DF2 the minimum just after the top is shallow, and lies about 1.78 eV above the products' own states. The way on from there wasn't followed, so the barrier may be too low."]}, "run_times": ["a search for a fragment's layers with the learned potential PET-MAD (80 atoms): 2,032 s on 16 vCPUs (AMD EPYC).", "anneals by molecular dynamics, and relaxations with a learned potential, and not DFT (73 atoms): 96 s on one shared H100.", "relaxations with a learned potential, and not DFT (73 atoms): 1 s on one shared H100.", "rev-vdW-DF2 relaxation of a slab in our DFT code, 5 runs (73 atoms): 31 to 164 s each on 16 vCPUs (AMD EPYC, Intel Xeon).", "rev-vdW-DF2 single point on a slab in our DFT code, with a search for lower electronic states, 4 runs (73 to 75 atoms): 15 to 276 s each on 16 vCPUs (AMD EPYC, Intel Xeon).", "a search for a fragment's poses with the learned potential PET-MAD (66 atoms): 129 s on 16 vCPUs (AMD EPYC).", "a search for a step's saddles with the learned potential PET-MAD, 2 runs (66 to 75 atoms): 1,335 to 1,571 s each on 16 vCPUs (AMD EPYC).", "a search for a fragment's poses among spectators with the learned potential PET-MAD (75 atoms): 419 s on 16 vCPUs (Intel Xeon).", "rev-vdW-DF2 search for a saddle and its ends in our DFT code, with the learned potential PET-MAD choosing the steps (75 atoms): 544 s on 16 vCPUs (AMD EPYC).", "r²SCAN+rVV10 single point on a slab in our DFT code, with a search for lower electronic states, 2 runs (73 to 75 atoms): 224 to 243 s each on 16 vCPUs (Intel Xeon).", "optB88-vdW single point on a slab in our DFT code, with a search for lower electronic states, 2 runs (73 to 75 atoms): 38 to 53 s each on 16 vCPUs (AMD EPYC, Intel Xeon).", "RPBE single point on a slab in our DFT code, with a search for lower electronic states, 2 runs (73 to 75 atoms): 25 to 37 s each on 16 vCPUs (AMD EPYC, Intel Xeon).", "rev-vdW-DF2 force constants of an adsorbate by finite differences in our DFT code (75 atoms): 187 s on 16 vCPUs (Intel Xeon)."]}